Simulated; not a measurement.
{"formula": "Li4FeO4", "space_group": "P-1", "property": "Bader charges", "method": {"name": "r²SCAN+U (U = 2.5 eV on Fe), with Bader's analysis of the density", "program": "our DFT code", "known_error": "In our tests on over 100 crystals, our DFT code's and VASP's mean charges of an element differed by 0.01 e in the median, and by about 0.3 e at most, in perchlorates, where our DFT code's match a calculation with all the electrons."}, "notes": ["Sites are numbered by element in the order of the structure's list, and are given only where an element's atoms differ by 0.05 e or more.", "A Bader charge is not an oxidation state: in a salt it's usually smaller, and in an alloy it also counts how the atoms share the space.", "Our own script averages the atoms' charges, and gives any maximum of the density on a bond between two like atoms of a non-metal or metalloid to those atoms.", "The remaining notes are on the crystal's structure and ground state.", "In our tests on oxides, the gap in r²SCAN with a U missed measured ones by 0.5 eV on average, and was about as often too wide as too narrow.", "r²SCAN+U can choose the wrong magnetic order, or give one to a crystal that really has none."], "structure": {"cell": {"a": 5.035, "b": 5.299, "c": 7.683, "alpha": 70.61, "beta": 77.6, "gamma": 65.78}, "sites": [["Li", "2i", 0.1902, 0.3301, 0.2917], ["Li", "2i", 0.2484, 0.5604, 0.9327], ["Li", "2i", 0.2517, 0.7386, 0.4991], ["Li", "2i", 0.2548, 0.0283, 0.0785], ["Fe", "2i", 0.239, 0.1036, 0.7243], ["O", "2i", 0.0043, 0.9395, 0.6925], ["O", "2i", 0.071, 0.3388, 0.8707], ["O", "2i", 0.3234, 0.3303, 0.5099], ["O", "2i", 0.4736, 0.8073, 0.8912]], "relaxed_in": "r²SCAN+U (U = 2.5 eV on Fe)", "starting_structure": "a calculated one from the Alexandria database"}, "values": {"mean_charges_e": {"Li": 0.89, "Fe": 1.79, "O": -1.34}, "charges_of_unlike_sites_e": {"O1": -1.39, "O2": -1.31, "O3": -1.28, "O4": -1.38}, "mean_basin_volumes_Å3": {"Li": 3.1, "Fe": 8.9, "O": 16.7}}, "ground_state": {"method": "r²SCAN+U", "program": "our DFT code", "energy_above_hull_meV_per_atom": 64, "magnetic_order": "antiferromagnetic"}, "run_times": {"this_property": ["Our DFT code, r²SCAN+U single point with Bader charges (36 atoms, 128 k-points, spin-polarised): 2.2 min on 16 vCPUs (Intel Xeon)."]}}